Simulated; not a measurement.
{"material": "Pd₅In₃", "family": "compounds of solder joints and wire bonds", "design": {"compound": "Pd5In3", "pad": "Pd", "solder": "In"}, "formula": "Pd5In3", "started_from": "a measured structure of the plain compound (Zeitschrift für Metallkunde 50, 534, 1959; Crystallography Open Database 1539292)", "space_group_of_that_start": "Pbam", "method": "r²SCAN, at 0 K, with the cell and atoms relaxed and without spin–orbit coupling", "check_against_measurements": {"summary": "For plain compounds the change of volume passed its check against diffraction, where differences between two missed by 1.6 percentage points (root mean square, 106 crystals), or 2.1 for those of Fe and Co (19). Differences in the heat missed calorimetry's by 11 kJ for each mole of atoms on 44 crystals, and by 9 on 8 of Fe and Co. Young's modulus was compared with measurements on 15, one of them calculated in another structure, while Fe₃Al, tried later, gave no value. The energy above rivals is unchecked.", "properties": {"change of volume": {"bar": "met", "least_change_taken_as_resolved": "2.2 percentage points"}, "heat of reaction": {"bar": "missed, with an error in a change of 11 kJ for each mole of atoms, against a bar of 8 and 27 for predicting no change", "least_change_taken_as_resolved": "11.1 kJ/mol of atoms"}, "Young's modulus": {"bar": "missed, with an error in a ratio of a factor of 1.33, against a bar of 1.22 and 1.58 for predicting no change", "least_change_taken_as_resolved": "34%"}}}, "warnings": "The compound is in the lowest of the ordered structures that were tried, which isn't always the one that is known, and it may form only when hot or under pressure. Most measured compounds of Cu, Ni, Fe and Co give out more heat than is calculated, so a positive heat needn't mean that one doesn't form. The rivals are the elements and a list of binary compounds, calculated in the same way, with no solid solutions or ternary compounds. Phonons aren't tested.", "volume_change_on_forming_from_the_solid_elements_percent": -12.82, "heat_of_formation_kJ_per_mole_of_atoms": -56.78, "energy_above_its_rivals_kJ_per_mole_of_atoms": -1.28, "rivals_lowest_mixture_by_shares_of_the_atoms": {"Pd2In": 0.75, "PdIn": 0.25}, "largest_move_of_an_atom_on_relaxing_angstrom": 0.2, "largest_strain_of_the_cells_shape_percent": 0.6, "passes_the_test_of_stability": true, "test_of_stability": "On relaxing, no atom moves by over 0.6 Å and the cell's shape strains by at most 12%. The crystal also lies at most 5 kJ for each mole of atoms above its rivals, or, if the compound without additives already lies above its own rivals, at most 5 kJ more than that.", "volume_cubic_angstrom_per_atom": 16.721, "density_g_per_cm3": 10.881, "structure_before_relaxing": {"cell_angstrom": [[5.6, 0.0, 0.0], [0.0, 11.02, 0.0], [0.0, 0.0, 4.239]], "symbols": ["Pd", "Pd", "Pd", "Pd", "Pd", "Pd", "Pd", "Pd", "Pd", "Pd", "In", "In", "In", "In", "In", "In"], "fractional_positions": [[0.0, 0.0, 0.0], [0.5, 0.5, 0.0], [0.09, 0.27, 0.0], [0.91, 0.73, 0.0], [0.59, 0.23, 0.0], [0.41, 0.77, 0.0], [0.18, 0.61, 0.5], [0.82, 0.39, 0.5], [0.68, 0.89, 0.5], [0.32, 0.11, 0.5], [0.0, 0.5, 0.0], [0.5, 0.0, 0.0], [0.16, 0.85, 0.5], [0.84, 0.15, 0.5], [0.66, 0.65, 0.5], [0.34, 0.35, 0.5]]}, "structure_after_relaxing": {"cell_angstrom": [[5.6574, 0.0, 0.0], [-0.0, 11.1432, 0.0], [0.0, 0.0, 4.2437]], "symbols": ["Pd", "Pd", "Pd", "Pd", "Pd", "Pd", "Pd", "Pd", "Pd", "Pd", "In", "In", "In", "In", "In", "In"], "fractional_positions": [[0.0, 0.0, 0.0], [0.5, 0.5, 0.0], [0.06847, 0.25603, 0.0], [0.93153, 0.74397, -0.0], [0.56847, 0.24397, 0.0], [0.43153, 0.75603, 0.0], [0.19826, 0.60944, 0.5], [0.80174, 0.39056, 0.5], [0.69826, 0.89056, 0.5], [0.30174, 0.10944, 0.5], [0.0, 0.5, 0.0], [0.5, 0.0, 0.0], [0.17783, 0.85731, 0.5], [0.82217, 0.14269, 0.5], [0.67783, 0.64269, 0.5], [0.32217, 0.35731, 0.5]]}, "hill_moduli_GPa": {"young": 100.5, "bulk": 142.9, "shear": 36.3}, "elastic_constants_in_the_relaxed_structures_axes_GPa": [[216.8, 84.9, 119.5, 0.0, -0.0, -0.0], [84.9, 221.6, 128.8, 0.0, -0.0, -0.0], [119.5, 128.8, 181.9, 0.0, -0.0, -0.0], [0.0, 0.0, 0.0, 39.4, -0.0, -0.0], [-0.0, -0.0, -0.0, -0.0, 40.0, -0.0], [-0.0, -0.0, -0.0, -0.0, -0.0, 20.6]], "elasticity": "Voigt order xx, yy, zz, yz, xz, xy, with engineering shears, from stresses under strains of about 1% with the atoms relaxed. The moduli are Hill's means for random grains.", "run_times": ["r²SCAN relaxation of the cell, 2 runs (16 atoms): 103 to 206 s each on 16 vCPUs (AMD EPYC, Intel Xeon).", "r²SCAN relaxation in a strained cell, 9 runs (16 atoms): 74 to 367 s each on 16 vCPUs (AMD EPYC, Intel Xeon).", "r²SCAN bands in the DFT code (16 atoms): 22 s on 16 vCPUs (AMD EPYC)."]}